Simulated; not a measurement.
{"formula": "RbNaMo3O10", "space_group": "Pnma", "property": "orbital make-up of the electronic states", "method": {"name": "r²SCAN, with Löwdin's projections of the states", "program": "our DFT code", "known_error": "In our tests on 61 crystals, our DFT code and VASP agreed within 0.05 eV on a centre and 1 point on a share nine times in ten, but another choice of orbitals often changes a share by 10 to 60% of itself, and typically moves a centre by 0.1 eV, or by 0.3 for an early metal's d and 0.7 for a metal's p."}, "notes": ["Our DFT code projects the states on free atoms' orbitals, made orthogonal by Löwdin's method, and our own script averages over energy, so counts and shares are approximate.", "A shell's centre is the mean energy of the middle 80% of its filled states, over all its element's atoms, and its marks are the means around their 10% and 90% points. Its count includes its share of the bonds, so a formally empty shell has one too.", "What a shell has below the lowest energy that is counted, as in the 2s bands of N, O and F, is left out, so its count can be short.", "Energies are from the valence-band top, and states are counted down to −12 eV, or −17 for Rb 4p. A shell may have gaps between its marks, so its centre is a mean and needn't be a level. Weight in a distant band can pull a mark far out, and the centre too.", "The shares of the highest filled and the lowest empty state are means over any states that are degenerate with them. Those within 0.3 eV can differ, since a flatter band nearby can outweigh that state.", "The rest of the states lies in shells that aren't named, such as most elements' outer s, or in no orbital, as between the atoms. Most metals' empty p shells aren't projected on, so their neighbours' counts and shares take in part of that weight.", "These states are calculated without spin–orbit coupling, which would split Rb 4p.", "The remaining notes are on the crystal's structure and ground state.", "In a wide-gap oxide of Ti, V, Nb, Ta, Mo or W, the gap in r²SCAN is typically 0 to 15% below the measured edge of absorption, by our tests."], "values": {"filled_shells": {"Rb 4p": {"electrons_per_atom": 6.0, "centre_eV": -7.99, "lower_mark_eV": -8.0, "upper_mark_eV": -7.9}, "Mo 4d": {"electrons_per_atom": 3.4, "centre_eV": -3.71, "lower_mark_eV": -5.2, "upper_mark_eV": -2.3}, "O 2p": {"electrons_per_atom": 4.7, "centre_eV": -2.02, "lower_mark_eV": -4.5, "upper_mark_eV": -0.4}}, "shares_within_0.3_eV_of_the_valence_band_top_percent": {"O 2p": 97, "Mo 4d": 1, "the rest": 2}, "shares_within_0.3_eV_of_the_conduction_band_bottom_percent": {"Mo 4d": 63, "O 2p": 32, "the rest": 5}, "shares_of_the_highest_filled_state_percent": {"O 2p": 98, "the rest": 2}, "shares_of_the_lowest_empty_state_percent": {"Mo 4d": 66, "O 2p": 28, "the rest": 6}}, "structure": {"cell": {"a": 7.571, "b": 7.573, "c": 15.633}, "sites": [["Rb", "4c", 0.1447, 0.25, 0.1501], ["Na", "4c", 0.0638, 0.25, 0.773], ["Mo", "4c", 0.2449, 0.25, 0.5549], ["Mo", "8d", 0.1129, 0.5012, 0.3983], ["O", "4c", 0.1154, 0.25, 0.4263], ["O", "4c", 0.2836, 0.25, 0.6649], ["O", "4c", 0.4468, 0.25, 0.5078], ["O", "4c", 0.4402, 0.25, 0.9129], ["O", "8d", -0.0013, 0.033, 0.3043], ["O", "8d", 0.1607, 0.0145, 0.5346], ["O", "8d", 0.1729, 0.0292, 0.8669]], "relaxed_in": "r²SCAN", "starting_structure": "a calculated one from the Materials Project"}, "ground_state": {"method": "r²SCAN", "program": "our DFT code", "energy_above_hull_meV_per_atom": 4, "magnetic_order": "none"}, "notes_on_the_results": {"notes": ["The highest energy at which Rb 4p holds most of the states is −7.93 eV, and the next band begins 2.00 eV above that."]}, "run_times": {"this_property": ["Our DFT code, r²SCAN single point with density of states (60 atoms, 48 k-points, 256-point k-mesh for the density of states): 4.0 min on 16 vCPUs (AMD EPYC)."]}}